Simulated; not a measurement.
{"formula": "K2SiAs2", "space_group": "Ibam", "property": "band gap under pressure", "method": {"name": "r²SCAN+rVV10, from cells of slightly less and more volume with the shape and atoms relaxed, at 0 K", "program": "dft", "known_error": "In our tests of r²SCAN on nine mostly stiff crystals without moments, the gap's dE/d ln V was on average 1.0 eV from the measured one and its dE/dP 7 meV per GPa, though a soft crystal's error per GPa can be many times that."}, "notes": ["The remaining notes are on the crystal's structure and ground state.", "The gap in r²SCAN+rVV10 is typically 20 to 30% too narrow, by our tests."], "caution": "Some of these results are doubtful; see the notes after them.", "structure": {"cell": {"a": 6.932, "b": 13.216, "c": 6.323}, "sites": [["K", "8j", 0.1629, 0.3563, 0], ["Si", "4a", 0, 0, 0.25], ["As", "8j", 0.1688, 0.101, 0]], "relaxed_in": "r²SCAN+rVV10", "starting_structure": "a calculated one from the Materials Project"}, "values": {"gap_slope_with_pressure_meV_per_GPa": 10.6, "gap_slope_with_log_volume_eV": -0.27, "least_direct_gap_slope_with_log_volume_eV": 0.25, "hydrostatic_bulk_modulus_GPa": 25.2}, "ground_state": {"method": "r²SCAN+rVV10", "program": "dft", "energy_above_hull_meV_per_atom": 0, "band_gap_eV": 1.3, "magnetic_order": "none"}, "notes_on_the_results": {"notes": ["With 2% less and more volume (steps of 0.02 in ln V), and the shape and atoms relaxed, the pressure changes by +0.53 and −0.48 GPa, which is a bulk modulus of 25.2 GPa. Each 1% of volume changes a by 0.42%, b by 0.35% and c by 0.24%.", "The r²SCAN+rVV10 gap changes by +5 meV when squeezed and by −6 meV when stretched, so dE/d ln V is −0.27 eV and dE/dP is 10.6 meV per GPa.", "The least direct gap changes by −6 meV when squeezed and by +5 meV when stretched, so its dE/d ln V is 0.25 eV and its dE/dP is −10.0 meV per GPa.", "A slope of under 1 eV in the volume is within the method's error, so even its sign is unsure."]}, "run_times": {"this_property": ["r²SCAN+rVV10 relaxation in a fixed cell, 6 runs (10 atoms, 128 k-points): from 10 s (2 steps) to 13 s (3 steps) on 16 vCPUs (AMD EPYC), summing to 69 s.", "r²SCAN+rVV10 single point with band energies, 3 runs (10 atoms, 32 k-points): from 10 s (bands at 48 k-points) to 11 s (bands at 39 k-points) on 4 vCPUs (AMD EPYC), summing to 31 s.", "Together these used 20 vCPU-minutes."]}}